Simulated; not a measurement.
{"title": "CHF₃ breaking the Si–N back bond (to *NH) of (*N)₂(*NH)SiF, on β-Si₃N₄(0001) with 6.0 NH₂ and 6.0 NH per nm²", "sort": "cleavage of a back bond", "process": "chemical etching, by neutral molecules or atoms in a vacuum, with no ions, light or solvent", "equation": "(*N)₂(*NH)SiF + CHF₃(g) → (*N)₂SiF₂ + *NH(CHF₂)", "notation": "A star marks an atom that is bound to the rest of the solid, a dot a dangling bond, and (g) one molecule or atom in the gas.", "surface": "β-Si₃N₄(0001) with 6.0 NH₂ and 6.0 NH per nm². On the reacting Si atom, F took the place of NH₂.", "molecules": ["CHF₃, trifluoromethane"], "series": [{"series": "A molecule breaks one of a surface atom's bonds (the proton's relay: none; the surface: β-Si₃N₄(0001) with 6.0 NH₂ and 6.0 NH per nm²; the site: 1; the bond: to *NH (a back bond); the atom's end groups: F; the atom's bonds to the solid: 3)", "what_changes": "the etchant", "here": "CHF₃"}, {"series": "A molecule breaks one of a surface atom's bonds (the etchant: CHF₃; the proton's relay: none; the atom's end groups: F; the atom's bonds to the solid: 3; the kind of bond: one to the solid)", "what_changes": "the surface and its site", "here": "β-Si₃N₄(0001) with 6.0 NH₂ and 6.0 NH per nm²; site 1; (*N)₂(*NH)SiF; bond to *NH (a back bond)"}, {"series": "A molecule breaks one of a surface atom's bonds (the etchant: CHF₃; the proton's relay: none; the surface: β-Si₃N₄(0001) with 6.0 NH₂ and 6.0 NH per nm²; the site: 1; the atom's end groups at first: F; the kind of bond: one to the solid; the earlier steps' gas: HF)", "what_changes": "the number of earlier steps on that atom", "here": "0, (*N)₂(*NH)SiF, bond to *NH (a back bond)"}], "method": {"slab": "The slab was cut from the bulk crystal, with five atomic planes. Its lowest layers are held at the bulk's places, and their cut bonds are capped with H. Its top was annealed with the learned potential PET-MAD-S 1.6, and r²SCAN+rVV10 then chose among several forms. For this record DFT relaxed all but the 60 held atoms of the slab's 157 (Si₄₅N₆₈H₄₃F), in a periodic cell of 13.16 by 13.16 Å at 120° (1.50 nm²) that is 25 Å high.", "dft": "Plane-wave PAW DFT, with a cutoff of 570 eV (around which the plane waves fade out), the Γ point alone, Gaussian smearing of 0.01 eV and a dipole correction. Each gas is one molecule in a box, at the same cutoff. Structures were converged on r²SCAN+rVV10's own forces, to 0.03 eV/Å unless a doubt says otherwise, by our optimiser, in which a learned potential only chooses the next point. Each energy is then a single point with a search for lower electronic states, magnetic ones included. The values in HSE06-D3(BJ), rev-vdW-DF2 and RPBE are such single points on r²SCAN+rVV10's structures, and not those methods' own minima or saddles. RPBE has no dispersion term, so can put a state that dispersion binds, as it does a large adsorbed molecule, far too high.", "search": "Paths were searched with the potential PET-MAD (PET-MAD-S 1.6, learned from r²SCAN without spin), with D3(BJ) added. From 1 choice of reacting atoms it relaxed 179 poses with the bonds half made, tried to climb from 31 of them to saddles, and drove the bonds from 16 other starts, and found 3 paths, repeats included. One of the lowest paths was then tried in DFT. Each saddle has a negative curvature in DFT, and was followed down on both sides. A lower path, or another reaction altogether, may exist. Any barrier between the gas and the path's start wasn't searched for in DFT. Beside those counts, a second search from 40 new starts, with another learned potential, offered DFT no further path. The lowest product was also sought by a second search, from new starts.", "clusters": "A value “on a cluster” is the slab's in HSE06-D3(BJ), plus the named method's less HSE06-D3(BJ)'s on CH16F4N6Si4, which is cut from each structure around the reacting atoms, with H on its 11 cut bonds. A gas is its own cluster. Those runs are the DFT code's, all-electron and scalar-relativistic, with the functionals in x2c-TZVPPall with added diffuse functions, and with no counterpoise correction. Whatever the cluster leaves out, such as most of a molecule's binding by dispersion, stays the hybrid's. As a test of the cut, the change from r²SCAN+rVV10 to HSE06-D3(BJ) in the barrier differs by 0.03 eV between cluster and slab, or 1% of that value. The lowest product has a cluster of its own, around its reacting atoms and any other changed bonds, which is cut from the surface before the step too. No test of that cut is given.", "zero_point_terms": "They are harmonic, from the vibrations of 13 atoms at and around the reacting bonds, with all the others held.", "warnings": "The optimiser's points go through the program's interface for dynamics, which can warn of a trajectory's energy whenever the search jumps to an unrelated structure. A real change of electronic state at a given structure shows against its single point, and is then listed as a doubt."}, "known_errors": ["Where 17 saddles from the same search were set against experiments, mostly for small molecules on silicon and metals, r²SCAN+rVV10's energy from the gas was off by 0.38 eV on average (70% of their mean size), and too low in 16. Against seven measured activation energies of eliminations from silanes, halodisilanes and germanes in the gas, r²SCAN+rVV10 with zero-point terms was off by 0.18 eV on average (8%), and missed our mark on the changes between like reactions (0.28 eV off, or about 100% of their mean size). On those molecules ωB97M-V (7%) and CCSD(T) (5%) met our marks. The highest step of one atom's removal didn't predict the measured activation energies of eight whole etches of Si and SiO₂, and missed our mark. Three of those, all by halogens or their atoms, had a stage for which no path to a stable product was found, and the other five were off by 0.8 eV on average (about 80%).", "In a random 44 steps with a whole barrier, a harder search from another seed moved that by a mean 0.04 eV (3%), and lowered no highest saddle by over 0.05 eV, but in two it found only a barrier 0.3 or 0.5 eV (5 or 48%) higher. Of eight with a partial or stray path, it lowered one by 1.05 eV (75% of those barriers' mean). Of 11 with no barrier, it gave a saddle in one. ", "Energies are electronic ones, extrapolated to no smearing, with no zero-point, thermal or entropy terms and no spin–orbit coupling. They hold for this slab and coverage, and the slab's size wasn't varied for this case."], "doubts": ["The crystal's own narrow channels run straight through the slab, to its held back."], "reacting_bonds": {"mechanism_searched": "The reacting Si atom gains F, and the N atom from which it parts gains CHF₂.", "site_and_mechanism": "directly", "bonds_to_form": ["Si85–F160", "N99–C158"], "bonds_to_break": ["F160–C158", "Si85–N99"]}, "outcome": "Two saddles were found on the path.", "values": [{"quantity": "barrier", "definition": "The energy of saddle 1 less that of the path's start. It's the path's largest rise from a minimum to a later saddle.", "eV": {"r²SCAN+rVV10": 4.41, "HSE06-D3(BJ)": 4.83, "rev-vdW-DF2": 4.36, "RPBE": 5.09, "ωB97M-V on a cluster": 4.79}, "agreement": "The slab's 3 methods with dispersion span 0.47 eV, or 11% of r²SCAN+rVV10's value.", "zero_point_term_to_add_eV": {"r²SCAN+rVV10": -0.04}}, {"quantity": "saddle's energy from the gas", "definition": "The energy of saddle 1 less that of the reactants apart. It's negative where the saddle lies below the gas's level.", "eV": {"r²SCAN+rVV10": 4.02, "HSE06-D3(BJ)": 4.51, "rev-vdW-DF2": 4.07, "RPBE": 5.24, "ωB97M-V on a cluster": 4.46}, "agreement": "The slab's 3 methods with dispersion agree on the sign, and span 0.49 eV, or 12% of r²SCAN+rVV10's value. RPBE, without dispersion, has the same sign as r²SCAN+rVV10.", "zero_point_term_to_add_eV": {"r²SCAN+rVV10": -0.01}}, {"quantity": "reverse barrier", "definition": "The energy of saddle 1 less that of the path's end. It's the largest such rise on the way back from the path's end.", "eV": {"r²SCAN+rVV10": 1.33, "HSE06-D3(BJ)": 1.52, "rev-vdW-DF2": 1.32, "RPBE": 1.21, "ωB97M-V on a cluster": 1.64}, "agreement": "The slab's 3 methods with dispersion span 0.20 eV, or 15% of r²SCAN+rVV10's value.", "zero_point_term_to_add_eV": {"r²SCAN+rVV10": -0.03}}, {"quantity": "largest rise", "definition": "Each method's own largest rise from one state to a later one, between the reactants and the products, among the states that it calculated. In r²SCAN+rVV10 it's from the path's start to saddle 1.", "eV": {"r²SCAN+rVV10": 4.41, "HSE06-D3(BJ)": 4.83, "rev-vdW-DF2": 4.36, "RPBE": 5.24, "ωB97M-V on a cluster": 4.79}, "agreement": "The slab's 3 methods with dispersion span 0.47 eV, or 11% of r²SCAN+rVV10's value.", "zero_point_term_to_add_eV": {"r²SCAN+rVV10": -0.04}}, {"quantity": "adsorption energy", "definition": "The energy of the path's start less that of the reactants apart. It's negative where the gas binds, before it reacts. Only places near the reacting sites were searched.", "eV": {"r²SCAN+rVV10": -0.39, "HSE06-D3(BJ)": -0.31, "rev-vdW-DF2": -0.29, "RPBE": 0.15, "ωB97M-V on a cluster": -0.33}, "agreement": "The slab's 3 methods with dispersion agree on the sign, and span 0.10 eV, or 26% of r²SCAN+rVV10's value. RPBE, without dispersion, has the opposite sign to r²SCAN+rVV10.", "zero_point_term_to_add_eV": {"r²SCAN+rVV10": 0.03}}, {"quantity": "reaction energy", "definition": "The energy of the path's end less that of the reactants apart. It's negative where the step releases energy. The product is the minimum in which this path ends, and may not be the lowest.", "eV": {"r²SCAN+rVV10": 2.68, "HSE06-D3(BJ)": 2.99, "rev-vdW-DF2": 2.74, "RPBE": 4.03, "ωB97M-V on a cluster": 2.82}, "agreement": "The slab's 3 methods with dispersion agree on the sign, and span 0.31 eV, or 12% of r²SCAN+rVV10's value. RPBE, without dispersion, has the same sign as r²SCAN+rVV10.", "zero_point_term_to_add_eV": {"r²SCAN+rVV10": 0.01}}, {"quantity": "reaction energy to the lowest product found", "definition": "The same equation's energy, to the lowest product of a separate search over sites and conformers, which a learned potential proposed and DFT relaxed. No path to that product was calculated. This case's series take this value. Its route or site: directly. In it Si85 is bonded to F160, F157, N94, N79 and N100; N99 is bonded to H132, C158 and Si72; C158 is bonded to H159, N99, F161 and F162; F160 is bonded to Si85. The lowest product also has Si85–N100 formed, which its energy includes.", "eV": {"r²SCAN+rVV10": 2.06, "HSE06-D3(BJ)": 2.29, "rev-vdW-DF2": 2.18, "RPBE": 3.31, "ωB97M-V on a cluster": 2.26}, "agreement": "The slab's 3 methods with dispersion agree on the sign, and span 0.23 eV, or 11% of r²SCAN+rVV10's value. RPBE, without dispersion, has the same sign as r²SCAN+rVV10."}], "rate_constants": {"about": "log₁₀ of rates in s⁻¹ over one saddle at one site, by harmonic transition-state theory. Each takes its method's energies, and r²SCAN+rVV10's quantum vibrations of the atoms that the zero-point terms cover, with those under 50 cm⁻¹ raised to that. The spread is that of the methods with dispersion. It isn't the whole error, since tunnelling, other paths, anharmonic motion and the other atoms' entropy are left out. None is given where a barrier is too low for the theory, or from a molecule that the method binds by under 3kT. They haven't been checked against measurements, and aren't rates of growth or etching.", "tables": [{"of": "From the gas over saddle 1. It's for a free site and an ideal gas at 1 Torr, and holds while adsorbed molecules mostly desorb again. None is given where they would mostly fill the site.", "rates": [{"celsius": 25, "log10_per_second": {"r²SCAN+rVV10": -68.0, "HSE06-D3(BJ)": -76.4, "rev-vdW-DF2": -68.9, "RPBE": -88.7, "ωB97M-V on a cluster": -75.5}, "spread_in_decades": 8.4}, {"celsius": 250, "log10_per_second": {"r²SCAN+rVV10": -38.7, "HSE06-D3(BJ)": -43.5, "rev-vdW-DF2": -39.2, "RPBE": -50.5, "ωB97M-V on a cluster": -42.9}, "spread_in_decades": 4.8}, {"celsius": 600, "log10_per_second": {"r²SCAN+rVV10": -22.9, "HSE06-D3(BJ)": -25.7, "rev-vdW-DF2": -23.2, "RPBE": -29.9, "ωB97M-V on a cluster": -25.4}, "spread_in_decades": 2.8}]}, {"of": "From the path's start over saddle 1. The molecule can desorb instead, so this doesn't rank gases by how readily they react.", "rates": [{"celsius": 25, "log10_per_second": {"r²SCAN+rVV10": -63.2, "HSE06-D3(BJ)": -70.2, "rev-vdW-DF2": -62.3, "RPBE": null, "ωB97M-V on a cluster": -69.6}, "spread_in_decades": 7.9}, {"celsius": 250, "log10_per_second": {"r²SCAN+rVV10": -31.5, "HSE06-D3(BJ)": -35.5, "rev-vdW-DF2": -31.0, "RPBE": null, "ωB97M-V on a cluster": -35.2}, "spread_in_decades": 4.5}, {"celsius": 600, "log10_per_second": {"r²SCAN+rVV10": -14.6, "HSE06-D3(BJ)": -17.0, "rev-vdW-DF2": -14.3, "RPBE": null, "ωB97M-V on a cluster": -16.8}, "spread_in_decades": 2.7}]}, {"of": "Backwards from the path's end over saddle 1.", "rates": [{"celsius": 25, "log10_per_second": {"r²SCAN+rVV10": -9.5, "HSE06-D3(BJ)": -12.7, "rev-vdW-DF2": -9.3, "RPBE": -7.4, "ωB97M-V on a cluster": -14.6}, "spread_in_decades": 5.3}, {"celsius": 250, "log10_per_second": {"r²SCAN+rVV10": 0.2, "HSE06-D3(BJ)": -1.7, "rev-vdW-DF2": 0.2, "RPBE": 1.3, "ωB97M-V on a cluster": -2.8}, "spread_in_decades": 3.0}, {"celsius": 600, "log10_per_second": {"r²SCAN+rVV10": 5.3, "HSE06-D3(BJ)": 4.2, "rev-vdW-DF2": 5.4, "RPBE": 6.0, "ωB97M-V on a cluster": 3.5}, "spread_in_decades": 1.9}]}]}, "states": {"about": "All of these are r²SCAN+rVV10's, unless a key names another method. An atom's number is its place in the cell, and a bonded neighbour is any atom within about 1.3 times the sum of the covalent radii, which at a saddle can be a mere contact. Energies count from the surface before the step, with any arriving gas far away. An imaginary wavenumber is from DFT's curvature along a direction that the optimiser's model gave, so its size is a lower limit. Stiff vibrations are the harmonic ones above 1300 cm⁻¹, of the atoms around the reacting bonds alone. A slab's gap and edges are those of the whole thin slab at its k-points, surface states and underside included, so they aren't the material's own. Where a molecule has no bound empty level, its LUMO is a state of its box. The dipole is the whole cell's, and is positive where its positive end is on top.", "in_order": [{"state": "the surface before the step", "is": "a minimum", "lengths_Å": {"Si85–N99": 1.7}, "stiff_vibrations_per_cm": [3404], "bonded_neighbours_Å": {"Si85": "F157 1.61, N99 1.70, N94 1.71, N79 1.72", "N99": "H132 1.02, Si85 1.70, Si72 1.72"}, "bader_charges_e": {"Si85": 3.26, "N99": -2.03}, "gap_eV": {"r²SCAN+rVV10": 3.89, "HSE06-D3(BJ)": 4.37}, "band_edges_from_the_vacuum_eV": {"r²SCAN+rVV10": {"highest_filled": -4.42, "lowest_empty": -0.54}, "HSE06-D3(BJ)": {"highest_filled": -5.02, "lowest_empty": -0.65}}, "dipole_e_Å": 0.61, "angles_deg": {"Si85–N99–Si72": 126}}, {"state": "the arriving gas", "is": "a molecule of CHF₃", "lengths_Å": {"F160–C158": 1.34}, "stiff_vibrations_per_cm": [1378, 1383, 3103], "bonded_neighbours_Å": {"C158": "H159 1.09, F161 1.34, F160 1.34, F162 1.34", "F160": "C158 1.34"}, "bader_charges_e": {"C158": 1.93, "F160": -0.67}, "homo_lumo_gap_eV": {"r²SCAN+rVV10": 9.86, "HSE06-D3(BJ)": 10.66}}, {"state": "the path's start", "is": "a minimum", "energy_eV": -0.39, "lengths_Å": {"Si85–F160": 3.89, "N99–C158": 3.96, "F160–C158": 1.34, "Si85–N99": 1.7}, "stiff_vibrations_per_cm": [1382, 1390, 3150, 3367], "bonded_neighbours_Å": {"Si85": "F157 1.61, N99 1.70, N94 1.71, N79 1.71", "N99": "H132 1.02, Si85 1.70, Si72 1.73", "C158": "H159 1.09, F161 1.34, F160 1.34, F162 1.35", "F160": "C158 1.34"}, "bader_charges_e": {"Si85": 3.26, "N99": -2.03, "C158": 1.87, "F160": -0.68, "sum over the atoms from the gas": -0.03}, "gap_eV": {"r²SCAN+rVV10": 4.07, "HSE06-D3(BJ)": 4.58}, "dipole_e_Å": 0.31}, {"state": "saddle 1", "is": "a saddle", "energy_eV": 4.02, "lengths_Å": {"Si85–F160": 1.77, "N99–C158": 2.28, "F160–C158": 2.45, "Si85–N99": 1.83}, "angles_deg": {"C158–F160–Si85": 85, "N99–Si85–F160": 83, "F160–C158–N99": 61, "Si85–N99–C158": 89}, "imaginary_wavenumber_per_cm": 146, "stiff_vibrations_per_cm": [1380, 3154, 3314], "bonded_neighbours_Å": {"Si85": "F157 1.64, F160 1.77, N94 1.71, N99 1.83, N79 1.84", "N99": "H132 1.03, Si85 1.83, Si72 1.86", "C158": "H159 1.08, F161 1.28, F162 1.28", "F160": "Si85 1.77"}, "bader_charges_e": {"Si85": 3.28, "N99": -1.72, "C158": 1.56, "F160": -0.87, "sum over the atoms from the gas": -0.4}, "gap_eV": {"r²SCAN+rVV10": 1.16, "HSE06-D3(BJ)": 2.13}, "dipole_e_Å": 0.64}, {"state": "intermediate 1", "is": "a minimum", "energy_eV": 2.95, "lengths_Å": {"Si85–F160": 1.71, "N99–C158": 1.44, "F160–C158": 2.49, "Si85–N99": 2.01}}, {"state": "saddle 2", "is": "a saddle", "energy_eV": 3.18, "lengths_Å": {"Si85–F160": 1.67, "N99–C158": 1.39, "F160–C158": 2.58, "Si85–N99": 2.53}, "angles_deg": {"C158–F160–Si85": 81, "N99–Si85–F160": 76, "F160–C158–N99": 78, "Si85–N99–C158": 89}, "imaginary_wavenumber_per_cm": 189, "stiff_vibrations_per_cm": [1316, 1496, 1500, 3065, 3255], "bonded_neighbours_Å": {"Si85": "F157 1.65, F160 1.67, N94 1.72, N79 1.80", "N99": "H132 1.04, C158 1.39, Si72 1.79", "C158": "H159 1.07, F162 1.37, F161 1.38, N99 1.39", "F160": "Si85 1.67"}, "bader_charges_e": {"Si85": 3.24, "N99": -1.58, "C158": 1.55, "F160": -0.88, "sum over the atoms from the gas": -0.65}, "gap_eV": {"r²SCAN+rVV10": 3.95, "HSE06-D3(BJ)": 4.49}, "dipole_e_Å": 0.42}, {"state": "the path's end", "is": "a minimum", "energy_eV": 2.68, "lengths_Å": {"Si85–F160": 1.72, "N99–C158": 1.28, "F160–C158": 3.8, "Si85–N99": 3.35}, "stiff_vibrations_per_cm": [1351, 1520, 1645, 2757, 3171], "bonded_neighbours_Å": {"Si85": "F161 1.70, F157 1.71, F160 1.72, N94 1.82, N100 1.90, N79 2.05", "N99": "H132 1.06, C158 1.28, Si72 1.78", "C158": "H159 1.08, N99 1.28, F162 1.34, F161 1.78", "F160": "Si85 1.72"}, "bader_charges_e": {"Si85": 3.3, "N99": -1.65, "C158": 1.53, "F160": -0.88, "sum over the atoms from the gas": -0.68}, "gap_eV": {"r²SCAN+rVV10": 3.78, "HSE06-D3(BJ)": 4.45}, "dipole_e_Å": 0.43, "other_bonds_since_the_reactants": "Si85–N100 and Si85–F161 formed"}]}, "structures": {"about": "Positions in Å of the reacting groups and the atoms that hold them, with the vacuum along +z. The minima and saddles are r²SCAN+rVV10's. The slab is periodic in its plane, so two bonded atoms may be printed a cell apart.", "the path's start": "Si72 -1.16 2.40 11.56; N79 1.97 1.39 11.53; Si85 1.55 2.24 12.96; N94 2.20 3.81 13.16; N99 -0.14 2.40 12.96; N100 4.56 2.46 12.93; H132 -0.45 3.12 13.61; F157 2.07 1.42 14.24; C158 0.43 0.16 16.18; H159 0.47 0.03 15.10; F160 0.20 1.44 16.51; F161 1.59 -0.22 16.75; F162 -0.55 -0.58 16.73", "saddle 1": "Si72 -1.13 2.33 11.61; N79 1.95 1.42 11.60; Si85 1.72 2.22 13.24; N94 2.27 3.83 13.01; N99 -0.10 2.13 13.14; N100 4.75 2.57 12.90; H132 -0.39 2.89 13.78; F157 2.81 1.18 13.90; C158 -0.08 0.64 14.87; H159 -0.76 0.03 14.28; F160 1.41 2.59 14.94; F161 1.05 0.13 15.16; F162 -0.51 1.36 15.84", "saddle 2": "Si72 -1.20 2.36 11.60; N79 2.03 1.39 11.67; Si85 2.26 2.15 13.28; N94 2.35 3.85 12.96; N99 -0.27 2.31 13.12; N100 4.62 2.56 12.85; H132 -0.29 3.21 13.63; F157 3.16 0.96 13.97; C158 -0.35 1.26 14.04; H159 -1.07 0.49 13.85; F160 1.77 2.50 14.84; F161 0.79 0.48 14.11; F162 -0.53 1.74 15.32", "the path's end": "Si72 -1.24 2.41 11.54; N79 2.13 1.41 11.68; Si85 2.78 2.04 13.53; N94 2.31 3.75 13.13; N99 -0.51 2.54 13.15; N100 4.49 2.51 12.87; H132 -0.47 3.49 13.60; F157 3.55 0.59 13.99; C158 -0.31 1.63 14.03; H159 -0.45 0.57 13.84; F160 3.21 2.58 15.09; F161 1.43 1.31 14.26; F162 -0.41 2.00 15.31"}, "run_times": ["r²SCAN+rVV10 relaxation, with the learned potential PET-MAD choosing the steps, 10 runs (157 to 162 atoms): 33 to 312 s each on 16 vCPUs (AMD EPYC, AMD EPYC 9755, Intel Xeon, Intel Xeon 6975P-C).", "r²SCAN+rVV10 single point, with a search for lower electronic states, 15 runs (157 to 162 atoms): 53 to 244 s each on 16 vCPUs (AMD EPYC, Intel Xeon).", "search for the lowest product with the learned potential PET-MAD and D3(BJ) (162 atoms): 1,195 s on 16 vCPUs (AMD EPYC).", "search for the step's paths with the learned potential PET-MAD and D3(BJ) (162 atoms): 7,027 s on 16 vCPUs (Intel Xeon).", "starts for a second search with the learned potential PET-MAD and D3(BJ) (162 atoms): 656 s on 8 vCPUs (Intel Xeon).", "searches for saddles and their ends with a learned potential, and not DFT (162 atoms): 241 s on one shared H100.", "r²SCAN+rVV10 relaxation of a molecule in the DFT code, with the learned potential PET-MAD choosing the steps (5 atoms): 20 s on 8 vCPUs (AMD EPYC).", "r²SCAN+rVV10 single point of a molecule in the DFT code, with a search for lower electronic states (5 atoms): 22 s on 8 vCPUs (AMD EPYC).", "r²SCAN+rVV10 search for saddles and their ends in the DFT code, with the learned potential PET-MAD choosing the steps (162 atoms): 1,490 s on 16 vCPUs (Intel Xeon 6975P-C).", "first guesses at the step's saddles with the learned potential PET-MAD and D3(BJ) (162 atoms): 502 s on 16 vCPUs (Intel Xeon).", "relaxations with a learned potential, and not DFT (162 atoms): 63 s on one shared H100.", "checks of the proposed structures with the learned potential PET-MAD and D3(BJ) (162 atoms): 24 s on 8 vCPUs (AMD EPYC).", "rev-vdW-DF2 single point, with a search for lower electronic states, 2 runs (157 to 162 atoms): 33 to 37 s each on 16 vCPUs (AMD EPYC).", "RPBE single point, with a search for lower electronic states, 2 runs (157 to 162 atoms): 29 to 58 s each on 16 vCPUs (AMD EPYC, Intel Xeon).", "HSE06-D3(BJ) single point, with a search for lower electronic states (162 atoms): 360 s on 16 vCPUs (Intel Xeon).", "ωB97M-V single point, with a search for lower electronic states (162 atoms): 1,282 s on 16 vCPUs (Intel Xeon).", "rev-vdW-DF2 single point of a molecule in the DFT code, with a search for lower electronic states (5 atoms): 11 s on 8 vCPUs (AMD EPYC).", "RPBE single point of a molecule in the DFT code, with a search for lower electronic states (5 atoms): 7 s on 8 vCPUs (AMD EPYC).", "HSE06-D3(BJ) single point of a molecule in the DFT code, with a search for lower electronic states (5 atoms): 18 s on 8 vCPUs (AMD EPYC).", "HSE06-D3(BJ) single point, with a search for lower electronic states (157 atoms): 17 s on one H200.", "rev-vdW-DF2 single points on 4 structures in the DFT code, with a search for lower electronic states (162 atoms): 268 s on 16 vCPUs (Intel Xeon 6975P-C).", "RPBE single points on 4 structures in the DFT code, with a search for lower electronic states (162 atoms): 328 s on 16 vCPUs (Intel Xeon).", "HSE06-D3(BJ) single points on 4 structures in the DFT code, with a search for lower electronic states (162 atoms): 748 s on 16 vCPUs (AMD EPYC 9R45).", "r²SCAN+rVV10 force constants by finite differences in the DFT code, 5 runs (157 to 162 atoms): 846 to 1,331 s each on 16 vCPUs (AMD EPYC 9755).", "r²SCAN+rVV10 force constants by finite differences in the DFT code (5 atoms): 59 s on 8 vCPUs (AMD EPYC).", "single points of a molecule or a capped cluster in HSE06-D3(BJ), ωB97M-V, r²SCAN+rVV10, in a triple-zeta basis, in the DFT code, 8 runs (5 to 31 atoms): 13 to 44 s each on 8 vCPUs (AMD EPYC, AMD EPYC 9755, Intel Xeon)."]}